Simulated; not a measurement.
{"formula": "Mn3Si", "space_group": "Fm-3m", "property": "a calculation that gave no result", "of": {"calculation": "quasi-harmonic phonons", "settings": {"functional": "r2SCAN", "axes": false}}, "method": {"name": "quasi-harmonic phonons, for the crystal as relaxed in r²SCAN", "program": "dft"}, "notes": ["The remaining notes are on the crystal's structure and ground state.", "A real form can lie above another if it is made at high pressure or temperature. DFT can also misrank two forms, as r²SCAN puts rutile above anatase, and hcp Co above bcc.", "r²SCAN can give a metal moments that are too large, or that the real one lacks, and can choose the wrong order.", "r²SCAN's large moments on Mn made several metals' volumes over 5% too large in our tests."], "caution": "Some of these results are doubtful; see the notes after them.", "structure": {"cell": {"a": 5.645}, "sites": [["Mn", "4a", 0, 0, 0], ["Mn", "8c", 0.25, 0.25, 0.25], ["Si", "4b", 0.5, 0.5, 0.5]], "relaxed_in": "r²SCAN", "starting_structure": "a measured one from the Crystallography Open Database"}, "ground_state": {"method": "r²SCAN", "program": "dft", "energy_above_hull_meV_per_atom": 80, "magnetic_order": "ferrimagnetic"}, "notes_on_the_results": {"notes": ["The expansion isn't settled, since in at least one of its runs a moment ended 0.3 μB from its value in the relaxed crystal, because either the moments are delicate or that run settled in another magnetic state.", "The remaining notes are on the crystal's structure and ground state.", "The crystal lies 80 meV per atom above another structure of this formula, one from our own calculations in space group I4/mmm."]}, "run_times": {"this_calculation": ["The learned potential PET-OMat, relaxation, and quasi-harmonic phonons in supercells (4-atom unit cell): 33 s on 4 vCPUs (AMD EPYC).", "r²SCAN single point, 6 runs (4 atoms, 15×15×15 k-mesh, spin-polarised): 12 to 13 s each on 4 vCPUs (AMD EPYC), summing to 74 s.", "r²SCAN single point, 14 runs (16 atoms, spin-polarised): from 35 s (144 k-points) to 2.4 min (180 k-points) on 16 vCPUs (AMD EPYC), summing to 16 min.", "Together these used 4.3 vCPU-hours."]}}